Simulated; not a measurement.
{"formula": "K5CuO2S", "space_group": "P4/mmm", "property": "spin–orbit splittings at the band edges", "method": {"name": "r²SCAN with spin–orbit coupling", "program": "dft", "known_error": "In our tests on 11 semiconductors with no atom heavier than tellurium, r²SCAN's split-off energies were typically 5% under the measured ones (in Carrier and Wei, arXiv:cond-mat/0403409), while its gaps are usually too narrow, and its spin splittings have had only one test against measurement (Sakano et al., arXiv:1205.3005)."}, "notes": ["The bands, and so the gap, were made self-consistent with spin–orbit coupling, with no atom moved.", "The crystal has an inversion, which with time reversal keeps every level twofold, so no band's spins are split.", "The remaining notes are on the crystal's structure and ground state.", "r²SCAN binds monovalent Cu in oxides too weakly against divalent Cu and the metal, by about 0.1 eV for each Cu atom in our test against measurement. So it makes Cu₂O unstable against CuO and Cu, though the real one is stable.", "r²SCAN+rVV10 puts Cu's and Ag's filled d levels too high, so such a compound's gap is typically 0.6 to 1.1 eV too narrow, and can close."], "structure": {"cell": {"a": 5.177, "c": 8.696}, "sites": [["K", "1a", 0, 0, 0], ["K", "4i", 0, 0.5, 0.2497], ["Cu", "1b", 0, 0, 0.5], ["O", "2g", 0, 0, 0.2954], ["S", "1c", 0.5, 0.5, 0]], "relaxed_in": "r²SCAN+rVV10", "starting_structure": "a calculated one, made by putting other elements into a structure from the Materials Project or the Crystallography Open Database and relaxing it with the learned potential PET-OMat"}, "values": {"r²SCAN_gap_without_the_coupling_eV": 1.59, "r²SCAN_gap_with_the_coupling_eV": 1.56, "valence_top_at": "Z", "conduction_bottom_at": "X", "valence_spin_splitting_meV": 0, "valence_spin_splitting_coefficient_α_eV_Å": 0, "conduction_spin_splitting_meV": 0, "conduction_spin_splitting_coefficient_α_eV_Å": 0}, "ground_state": {"method": "r²SCAN+rVV10", "program": "dft", "energy_above_hull_meV_per_atom": 4, "magnetic_order": "none"}, "notes_on_the_results": {"notes": ["Without the coupling, neither edge is a threefold level that lies clear of the other bands, so no split-off energy is given."]}, "run_times": {"this_property": ["r²SCAN single point, 2 runs (9 atoms): 6 s (75 k-points) and 8 s (150 k-points) on 4 vCPUs (AMD EPYC).", "r²SCAN single point with band energies, 2 runs (9 atoms, 75 k-points): 6 s (bands at 16 k-points) and 13 s (bands at 46 k-points) on 4 vCPUs (AMD EPYC).", "r²SCAN+SOC single point with band energies (9 atoms, 75 k-points, with a search for the band edges over many further k-points): 7 s on 16 vCPUs (AMD EPYC).", "Together these used 4.1 vCPU-minutes."]}}